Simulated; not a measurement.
{"formula": "K2CuCoF6", "space_group": "P4/mmm", "property": "electric field gradients and quadrupole couplings", "method": {"name": "r²SCAN+U (U = 2.3 eV on Co)", "program": "dft", "known_error": "In our tests on 74 crystals, none a known magnet or with a U, 83 quadrupole couplings lay typically 10% from the measured ones, but small ones can be far off, and in four salts with nearly degenerate d orbitals Fe's Mössbauer splittings were mostly 1.6 to 3 times too large."}, "notes": ["The gradients are for atoms at rest. Vzz is the tensor's principal value of largest size. A coupling is the size of eQVzz/h, for the isotope's tabulated quadrupole moment Q (Stone, IAEA, INDC(NDS)-0833, 2021). A site's number counts its element's sites in the structure's order.", "The gradients are those of the magnetic state, whose order, uneven filling of the orbitals or slight distortion can give a site a gradient or an asymmetry that the structure's symmetry forbids. Where it makes a site's atoms differ, the largest is given. An NQR line leaves out the hyperfine field of that order, which would split it.", "The remaining notes are on the crystal's structure and ground state.", "r²SCAN+U can choose the wrong magnetic order, or give one to a crystal that really has none."], "caution": "Some of these results are doubtful; see the notes after them.", "structure": {"cell": {"a": 4.064, "c": 7.978}, "sites": [["K", "2g", 0, 0, 0.2439], ["Cu", "1c", 0.5, 0.5, 0], ["Co", "1d", 0.5, 0.5, 0.5], ["F", "2e", 0, 0.5, 0.5], ["F", "2f", 0, 0.5, 0], ["F", "2h", 0.5, 0.5, 0.2457]], "relaxed_in": "r²SCAN+U (U = 2.3 eV on Co)", "starting_structure": "a calculated one, made by putting other elements into a structure from the Materials Project or the Crystallography Open Database and relaxing it with the learned potential PET-OMat"}, "values": {"sites": {"K": {"Vzz_1e21_V_per_m2": -0.1, "asymmetry": 0.38, "isotope": "39K", "quadrupole_coupling_size_MHz": 0.147, "highest_NQR_line_MHz": 0.075}, "Cu": {"Vzz_1e21_V_per_m2": 10.8, "asymmetry": 0.0, "Vzz_axis": "along c (towards a neighbouring F)", "isotope": "63Cu", "quadrupole_coupling_size_MHz": 57.2, "highest_NQR_line_MHz": 28.6}, "Co": {"Vzz_1e21_V_per_m2": 9.42, "asymmetry": 0.04, "isotope": "59Co", "quadrupole_coupling_size_MHz": 95.7, "highest_NQR_line_MHz": 20.5}, "F1": {"Vzz_1e21_V_per_m2": 8.95, "asymmetry": 0.18}, "F2": {"Vzz_1e21_V_per_m2": 11.3, "asymmetry": 0.02}, "F3": {"Vzz_1e21_V_per_m2": 11.5, "asymmetry": 0.06}}}, "ground_state": {"method": "r²SCAN+U", "program": "dft", "energy_above_hull_meV_per_atom": 15, "magnetic_order": "ferrimagnetic"}, "notes_on_the_results": {"notes": ["By Löwdin's projections, Cu's d orbitals hold 9.23 electrons, and dxy + dx²−y² − (dxz + dyz)/2 − dz² is +0.27, with z along the axis of Vzz. These counts move charge from anions to cations, so they compare only between sites with like neighbours, and to about 0.03 electron. A positive imbalance makes Vzz more positive, but uneven p orbitals, which aren't counted, often outweigh it.", "At K, Co, F1, F2 and F3, a coarser mesh of k-points may change the gradient by up to a quarter, or by 0.04 × 10²¹ V/m² where it is small.", "The remaining notes are on the crystal's structure and ground state.", "The electrons with a U may settle in several states, and this is the lowest that a search found in this cell.", "The crystal comes out as a metal with its U, which suits insulators: a U favours moments, and an order of charges or orbitals that would open a gap can be missed."]}, "run_times": {"this_property": ["r²SCAN+U single point with electric field gradients, 2 runs (10 atoms, spin-polarised): 2.1 min (1,440 k-points) and 3.4 min (2,800 k-points) on 16 vCPUs (Intel Xeon).", "r²SCAN+U single point (10 atoms, 648 k-points, spin-polarised): 61 s on 16 vCPUs (Intel Xeon).", "Together these used 1.7 vCPU-hours."]}}